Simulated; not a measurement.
{"formula": "C6H6N2OS2", "space_group": "P2_1", "property": "Bader charges", "method": {"name": "r²SCAN+rVV10, with Bader's analysis of the density", "program": "our DFT code", "known_error": "In our tests on over 100 crystals, our DFT code's and VASP's mean charges of an element differed by 0.01 e in the median, and by about 0.3 e at most, in perchlorates, where our DFT code's match a calculation with all the electrons."}, "notes": ["Sites are numbered by element in the order of the structure's list, and are given only where an element's atoms differ by 0.05 e or more.", "A Bader charge is not an oxidation state: in a salt it's usually smaller, and in an alloy it also counts how the atoms share the space.", "Our own script averages the atoms' charges, and gives any maximum of the density on a bond between two like atoms of a non-metal or metalloid to those atoms."], "caution": "The crystal's structure or ground state is in some doubt; see the notes after the results.", "structure": {"cell": {"a": 9.008, "b": 4.686, "c": 10.003, "beta": 116.41}, "sites": [["C", "2a", 0.0737, 0, 0.2836], ["C", "2a", 0.1101, 0.9271, 0.4289], ["C", "2a", 0.1596, 0.8737, 0.2111], ["C", "2a", 0.2316, 0.7253, 0.5071], ["C", "2a", 0.2817, 0.6679, 0.2909], ["C", "2a", 0.3164, 0.5957, 0.4372], ["H", "2a", 0.0208, 0.6585, 0.7757], ["H", "2a", 0.0427, 0.03, 0.4824], ["H", "2a", 0.0502, 0.1238, 0.0269], ["H", "2a", 0.2049, 0.9112, 0.0277], ["H", "2a", 0.2608, 0.6709, 0.6213], ["H", "2a", 0.4111, 0.4375, 0.4958], ["O", "2a", 0.3157, 0.9185, 0.8849], ["N", "2a", 0.1185, 0.9423, 0.0652], ["N", "2a", 0.4721, 0.2363, 0.7796], ["S", "2a", 0.3322, 0.2005, 0.826], ["S", "2a", 0.3903, 0.4882, 0.207]], "relaxed_in": "r²SCAN+rVV10", "starting_structure": "a measured one from the Crystallography Open Database"}, "values": {"mean_charges_e": {"C": 0.03, "H": 0.2, "O": -1.28, "N": -1.38, "S": 1.35}, "charges_of_unlike_sites_e": {"C1": -0.03, "C2": -0.05, "C3": 0.47, "C4": -0.03, "C5": -0.17, "C6": -0.02, "H1": 0.07, "H2": 0.06, "H3": 0.46, "H4": 0.46, "H5": 0.06, "H6": 0.08, "N1": -1.29, "N2": -1.47, "S1": 2.03, "S2": 0.67}, "mean_basin_volumes_Å3": {"C": 10.8, "H": 5.3, "O": 18.7, "N": 15.7, "S": 20.8}}, "ground_state": {"method": "r²SCAN+rVV10", "program": "our DFT code", "energy_above_hull_meV_per_atom": 271, "magnetic_order": "none"}, "notes_on_the_results": {"notes": ["The remaining notes are on the crystal's structure and ground state.", "Its volume ends 6% smaller than in the measured structure from which it began. The calculation leaves out thermal and zero-point expansion.", "In our tests on crystals of molecules, so narrow a gap in r²SCAN+rVV10 was typically 25 to 40% narrower than HSE06's, which may itself be too narrow."]}, "run_times": {"this_property": ["Our DFT code, r²SCAN+rVV10 single point with Bader charges (34 atoms, 112 k-points): 35 s on 16 vCPUs (AMD EPYC)."]}}